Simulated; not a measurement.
{"formula": "BaNiCo3O8", "space_group": "R-3m", "property": "effective masses", "method": {"name": "r²SCAN+U without spin–orbit coupling or phonons, as the bare bands' conductivity masses, averaged over each edge's carriers at 300 K", "program": "The DFT code and BoltzTraP2 26.3.1", "known_error": "We have no test on magnets, whose masses depend strongly on the functional and the U."}, "notes": ["A carrier's mass is the harmonic mean over directions.", "The distance to the next band is the least at one k-point, among the states within 0.1 eV of the edge.", "A density-of-states mass is that of one band with both spins which would hold as many carriers.", "The moments are held in their order, which a real crystal may have lost at 300 K. Another order, even of nearly the same energy, can halve or double a heavy mass.", "Values are capped at 50 mₑ. A heavier mass is only rough, and the interpolation's noise can make it far too light.", "These masses can depend strongly on the U, and with the same U two codes differed by a quarter in one of our tests. Real carriers in such a crystal may hop as small polarons, which are left out.", "Coordinates of k are in the reciprocal axes of the conventional cell.", "The remaining notes are on the crystal's structure and ground state.", "In our tests on oxides, the gap in r²SCAN with a U missed measured ones by 0.5 eV on average, and was about as often too wide as too narrow.", "r²SCAN+U can choose the wrong magnetic order, or give one to a crystal that really has none."], "caution": "Some of these results are doubtful; see the notes after them.", "structure": {"cell": {"a": 5.676, "c": 18.967}, "sites": [["Ba", "3a", 0, 0, 0], ["Ni", "3b", 0, 0, 0.5], ["Co", "9d", 0.5, 0, 0.5], ["O", "6c", 0, 0, 0.2194], ["O", "18h", 0.1564, 0.8436, 0.1159]], "relaxed_in": "r²SCAN+U (U = 2.4 eV on Ni and 2.3 eV on Co)", "starting_structure": "a calculated one, made by putting other elements into a structure from the Materials Project or the Crystallography Open Database and relaxing it with the learned potential PET-OMat"}, "values": {"electron_mass_mₑ": 1.2, "electron_masses_by_direction_mₑ": {"in the ab plane": 0.83, "along c": "over 50"}, "electron_density_of_states_mass_mₑ": 3.1, "effective_density_of_conduction_states_at_300_K_per_cm3": 1.4e+20, "conduction_bottom_at": "near k = (0.33, 0.33, 0)", "distance_to_the_next_conduction_band_of_its_spin_eV": 0.48, "distance_to_the_conduction_bottom_of_the_other_spin_eV": 0.97, "hole_mass_mₑ": 0.68, "hole_masses_by_direction_mₑ": {"in the ab plane": 0.5, "along c": 2.2}, "hole_density_of_states_mass_mₑ": 1.0, "effective_density_of_valence_states_at_300_K_per_cm3": 2.7e+19, "valence_top_at": "zone-boundary point k = (0.5, 0, 0.5)", "distance_to_the_next_valence_band_of_its_spin_eV": 0.71, "distance_to_the_valence_top_of_the_other_spin_eV": 1.08}, "ground_state": {"method": "r²SCAN+U", "program": "dft", "energy_above_hull_meV_per_atom": 51, "magnetic_order": "ferrimagnetic"}, "notes_on_the_results": {"notes": ["Electrons, whose edge lies at a point near k = (0.33, 0.33, 0): 0.83 mₑ in the ab plane and 110 along c, with a harmonic mean of 1.24. Their density-of-states mass, that of one band with both spins which would hold as many carriers as all their valleys do, is 3.12 mₑ. At the edge's own wavevector, the next band of its spin lies 0.70 eV higher. Among the states within 0.1 eV of the edge, that vertical distance falls to about 0.48 eV. The other spin's edge lies about 0.97 eV higher.", "The gap of these bands, 0.18 eV, is well under HSE06's, 1.01, but HSE06 can overstate the gaps of such compounds, so either may be the nearer.", "The real crystal may be a metal, without these band edges."]}, "run_times": {"this_property": ["r²SCAN+U single point with band energies, 6 runs (13 atoms, 245 k-points, spin-polarised): from 14 s (bands at 40 k-points) to 36 s (bands at 320 k-points) on 16 vCPUs (AMD EPYC), summing to 2.5 min.", "r²SCAN+U single point with band energies (13 atoms, 245 k-points, bands at 1 k-point, spin-polarised): 24 s on 4 vCPUs (AMD EPYC).", "BoltzTraP2, band interpolation and Boltzmann transport (13 atoms, 4 bands, 498 irreducible k-points): 19 s on 4 vCPUs (Intel Xeon).", "Together these used 44 vCPU-minutes."]}}